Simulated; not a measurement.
{"formula": "NiZr2S4", "space_group": "Cm", "property": "refractive index and optical absorption", "method": {"name": "r²SCAN by independent particles, moved to HSE06's gap, without excitons, local fields, phonons or spin–orbit coupling", "program": "dft"}, "notes": ["The onsets share the error of HSE06's gap. In our tests on eight compounds of Cr, Fe, Co or Ni without moments, HSE06's gap was always wider than the measured one, by 0.5 to 2.3 eV, about as much as it lay above plain r²SCAN's."], "caution": "Some of these results are doubtful; see the notes after them.", "structure": {"cell": {"a": 13.239, "b": 3.687, "c": 6.316, "beta": 118.49}, "sites": [["Ni", "2a", 0, 0, 0], ["Zr", "2a", 0.1767, 0, 0.8499], ["Zr", "2a", 0.6725, 0, 0.3342], ["S", "2a", 0.0494, 0, 0.3883], ["S", "2a", 0.3019, 0, 0.3035], ["S", "2a", 0.5443, 0, 0.8753], ["S", "2a", 0.8029, 0, 0.807]], "relaxed_in": "r²SCAN", "starting_structure": "a calculated one from the Materials Project"}, "values": {"refractive_index_at_long_wavelengths": 3.69, "electronic_permittivity": 13.6, "refractive_index_at_589_nm": 3.68, "refractive_index_at_589_nm_by_polarisation": {"at 11° from a": 3.36, "along b": 3.78, "at 17° from c": 3.89}, "birefringence_at_long_wavelengths": 0.091, "birefringence_at_589_nm": 0.533, "abbe_number": null, "onset_of_direct_absorption_at_1_per_μm_eV": 0.95, "onset_above_band_gap_eV": 0.21, "onset_of_direct_absorption_at_10_per_μm_eV": 1.59, "direct_absorption_at_589_nm_per_μm": 43, "efficiency_of_an_ideal_solar_cell_0.5_μm_thick_by_direct_absorption_percent": 21.9}, "ground_state": {"method": "r²SCAN", "program": "dft", "energy_above_hull_meV_per_atom": 0, "magnetic_order": "none"}, "notes_on_the_results": {"notes": ["The shift to HSE06's gap, of 0.57 eV, is probably set by d or f levels. It would then be false for the other transitions, and this spectrum far from the real one.", "Every transition is moved up by 0.57 eV, which makes the least direct gap 0.75 eV, as in HSE06. That is also its band gap.", "The transition across r²SCAN's least direct gap, at Γ, is forbidden or nearly so: its Kane energy 2|p|²/m is under 0.01 eV. No transition at that point up to 3.0 eV higher has a mean Kane energy of 1 eV.", "Some polarisation reaches 1 per μm at 0.88 eV, and at 1.24 eV all of them do, a spread of 0.36 eV. The first polarisation lies at 10° from a and the last at 4° from c, 75° apart.", "Up to 8 eV, the mean ε₂, smoothed, has peaks of 16 at 1.9 eV, 11 at 4.2 eV and 8.1 at 7.0 eV.", "Light of 589 nm lies above the direct gap, so the index there is the real part of a complex one, which we haven't tested and which can change fast with the wavelength. The mean index doesn't rise from 656 nm to 486, where it is 4.27 and 3.10, so it has no Abbe number.", "Sunlight (AM1.5G) offers 57.7 mA/cm² above the band gap of 0.75 eV, of which a film 500 nm thick on a mirror, with no reflection at its front, absorbs 50.9. With only the radiative loss of a perfect absorber with that gap, a film's efficiency would be 21.9%. That is as uncertain as the absorption near the edge.", "The shift exceeds the gap that it corrects, so the strength of the absorption near the edge is uncertain.", "The remaining notes are on the crystal's structure and ground state.", "In r²SCAN, a gap as narrow as this crystal's is often half the real one, or less."], "on_the_method": {"known_error": "In our test on pyrite, in which so large a shift was set by d levels, this method put the edge of absorption over 1 eV too high."}}, "run_times": {"this_property": ["HSE06 single point with band energies, 2 runs (7 atoms, 135 k-points): 28 s (bands at 4 k-points) and 34 s (bands at 5 k-points) on 16 vCPUs (AMD EPYC).", "HSE06 single point (7 atoms, 135 k-points): 1.7 min on 16 vCPUs (AMD EPYC).", "r²SCAN single point with independent-particle optics, 2 runs (7 atoms, 240 k-points): 33 s (1 k-point for the optics, 25 empty bands) and 16 min (42 empty bands) on 4 vCPUs (AMD EPYC).", "Together these used 1.8 vCPU-hours."]}}